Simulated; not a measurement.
{"formula": "CaLa2MnO6", "space_group": "R-3", "property": "Bader charges", "method": {"name": "r²SCAN+U (U = 1.7 eV on Mn), with Bader's analysis of the density", "program": "our DFT code", "known_error": "In our tests on over 100 crystals, our DFT code's and VASP's mean charges of an element differed by 0.01 e in the median, and by about 0.3 e at most, in perchlorates, where our DFT code's match a calculation with all the electrons."}, "notes": ["A Bader charge is not an oxidation state: in a salt it's usually smaller, and in an alloy it also counts how the atoms share the space.", "Our own script averages the atoms' charges, and gives any maximum of the density on a bond between two like atoms of a non-metal or metalloid to those atoms.", "The remaining notes are on the crystal's structure and ground state.", "In our tests on oxides, the gap in r²SCAN with a U missed measured ones by 0.5 eV on average, and was about as often too wide as too narrow.", "r²SCAN+U can choose the wrong magnetic order, or give one to a crystal that really has none."], "structure": {"cell": {"a": 5.783, "c": 13.513}, "sites": [["Ca", "3a", 0, 0, 0], ["La", "6c", 0, 0, 0.2577], ["Mn", "3b", 0, 0, 0.5], ["O", "18f", 0.0385, 0.4309, 0.2478]], "relaxed_in": "r²SCAN+U (U = 1.7 eV on Mn)", "starting_structure": "a calculated one from the Materials Project"}, "values": {"mean_charges_e": {"Ca": 1.52, "La": 2.13, "Mn": 2.01, "O": -1.3}, "mean_basin_volumes_Å3": {"Ca": 10.4, "La": 18.5, "Mn": 6.5, "O": 12.8}}, "ground_state": {"method": "r²SCAN+U", "program": "our DFT code", "energy_above_hull_meV_per_atom": 13, "magnetic_order": "antiferromagnetic"}, "notes_on_the_results": {"notes": ["The remaining notes are on the crystal's structure and ground state.", "The crystal lies 13 meV per atom above another structure of this formula, one from our own calculations in space group P2_1/c."]}, "run_times": {"this_property": ["Our DFT code, r²SCAN+U single point with Bader charges (20 atoms, 162 k-points, spin-polarised): 52 s on 16 vCPUs (AMD EPYC)."]}}